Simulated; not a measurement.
{"formula": "K2ZrI4Cl2", "space_group": "C2/m", "property": "Bader charges", "method": {"name": "r²SCAN+rVV10, with Bader's analysis of the density", "program": "our DFT code", "known_error": "In our tests on over 100 crystals, our DFT code's and VASP's mean charges of an element differed by 0.01 e in the median, and by about 0.3 e at most, in perchlorates, where our DFT code's match a calculation with all the electrons."}, "notes": ["A Bader charge is not an oxidation state: in a salt it's usually smaller, and in an alloy it also counts how the atoms share the space.", "Our own script averages the atoms' charges, and gives any maximum of the density on a bond between two like atoms of a non-metal or metalloid to those atoms.", "The values leave out spin–orbit coupling.", "The remaining notes are on the crystal's structure and ground state.", "The gap of a halide in r²SCAN+rVV10 is typically 25 to 35% too narrow, by our tests."], "values": {"mean_charges_e": {"K": 0.87, "Zr": 2.2, "I": -0.63, "Cl": -0.71}, "mean_basin_volumes_Å3": {"K": 23.9, "Zr": 13.2, "I": 49.3, "Cl": 32.9}}, "structure": {"cell": {"a": 12.801, "b": 8.094, "c": 8.051, "beta": 129.01}, "sites": [["K", "4i", 0.2501, 0, 0.7927], ["Zr", "2a", 0, 0, 0], ["I", "8j", 0.0366, 0.2507, 0.2858], ["Cl", "4i", 0.2411, 0, 0.1828]], "relaxed_in": "r²SCAN+rVV10", "starting_structure": "a calculated one from the Alexandria database"}, "ground_state": {"method": "r²SCAN+rVV10", "program": "our DFT code", "energy_above_hull_meV_per_atom": 17, "magnetic_order": "none"}, "run_times": {"this_property": ["Our DFT code, r²SCAN+rVV10 single point with Bader charges (9 atoms, 5×5×5 k-mesh): 38 s on 4 vCPUs (Intel Xeon)."]}}